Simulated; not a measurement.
{"material": "amorphous TiO₂", "defect": "Sb in place of Ti", "method": "These results are calculated by density functional theory, in the hybrid HSE06 unless a key names another functional. The film is modelled by 6 periodic cells, with no surface, which were chosen from 8 for a low energy and a wide gap. First the learned potential PET-MAD-S 1.6 quenched them from the melt at about 50 K/ps, with springs to keep hot anions from pairing. r²SCAN then aged each by keeping whichever of over 100 local disturbances lowered it, and r²SCAN+rVV10 relaxed it to zero stress. Plain r²SCAN then relaxed its atoms once more. Each site is a random Ti atom of a cell. The film only relaxes about the defect, and isn't melted or annealed with it, so an impurity that was there during growth may be bonded otherwise. Our plane-wave PAW DFT code relaxed each charge at fixed volume and spin, first in r²SCAN (500 eV) from distorted starts and from the neighbouring charges' structures, and then in HSE06 (450 eV) from the best of those, at Γ. Spin–orbit coupling and zero-point motion are left out. Charged cells have Kumagai and Oba's correction, and vertical levels that of Gake et al., both in our own code, with the film's dielectric constants from perturbation theory in r²SCAN, at Γ in one to three of its cells.", "known_error": "In our tests, mostly on vacancies, H and main-group guests in oxides and nitrides, a site's thermodynamic level in HSE06 moved by 0.05 eV in VASP at the same structures (root mean square), by 0.2 in a cell four times as large, and by 0.2 with 60% more starts, which moved a mean of six sites by 0.1. Most hardly moved, and a few by 1 eV or more. Those starts moved HSE06's vertical levels by 0.4 eV, and formation energies in both HSE06 and r²SCAN by 0.2, apart from two sites in Si₃N₄. Where we compared them, HSE06's gaps of such cells lay from about 1.5 eV under measured ones (SiO₂ and AlN) to about 1 over (Nb₂O₅), so whether a level near an edge is in a real film's gap isn't settled.", "check_against_measurements": "In HSE06, eleven vertical levels in amorphous oxides were 0.9 eV from measured absorption, photoemission and detrapping energies (root mean square), which misses our bar of 0.6, though an absorption also has the attraction that these leave out. The error in a change was 1.2 eV, against 2.1 for predicting none. HSE06's thermodynamic levels in two silicate glasses failed against redox potentials in melts: under 80% of pairs were in order, and changes were worse than predicting none. A melt compensates each charge and these cells don't, and the errors follow the defect's charge, by about 1 eV for each unit.", "definitions": "A level is the Fermi level at which two relaxed charges are equal in energy, whatever barrier lies between them. A vertical level keeps the atoms of its first charge, and has no attraction between electron and hole. Each method's edges are its own highest filled and lowest empty levels of the same cell with nothing added. They can be tail states, and they and the film's own traps can lie on the miscoordinated atoms that a fast quench leaves. U is the level at which a charge gains an electron less that at which it loses one. It is given only at sites where every carrier is on or beside the defect, and the spin on the Sb changes in both steps with no bond between anions made or broken, so its mean needn't be the difference of the mean levels. A carrier counts as spread if under about half of it lies in a sphere of 15 atoms' volume. So small a cell can't hold a shallow, hydrogen-like state. A state with no unpaired electron is spin-restricted. Each method has its own state of each charge, which is the lowest that it found, except that one with a spread carrier has to be 0.7 eV lower to count, and one with a carrier trapped elsewhere 0.5 eV. Charges that weren't tried can be lower, as the film itself can trap further carriers. A bond is any contact within 0.45 Å of the covalent radii's sum that no third atom bridges at over 80°. Formation energies have the Fermi level at the method's own valence edge, and exchange atoms with rhombohedral Sb and ω-Ti. They leave out what the glass itself gained, where undoing the defect shows a gain. If the Sb held all the change, its formal valence would be the charge plus 4.", "charges_tried": ["+1", "0", "−1"], "sites": 6, "levels": [{"charges": "+1/0", "above_valence_edge_in_hse06_ev": {"mean": 3.58, "standard_deviation": 0.15, "sites": 6}, "below_conduction_edge_in_hse06_ev": {"mean": 0.66, "standard_deviation": 0.12, "sites": 6}, "above_valence_edge_by_site_in_hse06_ev": [3.7, 3.67, 3.62, 3.68, 3.47, 3.33], "above_valence_edge_where_all_carriers_are_on_or_beside_the_defect_in_hse06_ev": {"mean": 3.63, "standard_deviation": 0.11, "sites": 4}, "above_valence_edge_in_r2scan_ev": {"mean": 2.87, "standard_deviation": 0.17, "sites": 6}, "notes_on_hse06": ["At 2 of the 6 sites a carrier lies mainly on the film's atoms beyond the defect's first neighbours at charge 0, in a trap that the film has anyway or that the defect made."]}, {"charges": "0/−1", "above_valence_edge_in_hse06_ev": {"mean": 2.56, "standard_deviation": 0.48, "sites": 6}, "below_conduction_edge_in_hse06_ev": {"mean": 1.68, "standard_deviation": 0.5, "sites": 6}, "above_valence_edge_by_site_in_hse06_ev": [2.12, 2.39, 2.97, 2.56, 2.05, 3.28], "above_valence_edge_where_all_carriers_are_on_or_beside_the_defect_in_hse06_ev": {"mean": 2.28, "standard_deviation": 0.24, "sites": 4}, "above_valence_edge_in_r2scan_ev": {"mean": 1.72, "standard_deviation": 0.24, "sites": 6}, "notes_on_hse06": ["At 2 of the 6 sites a carrier lies mainly on the film's atoms beyond the defect's first neighbours at charge 0, in a trap that the film has anyway or that the defect made."]}, {"charges": "+1/−1", "above_valence_edge_in_hse06_ev": {"mean": 3.07, "standard_deviation": 0.22, "sites": 6}, "below_conduction_edge_in_hse06_ev": {"mean": 1.17, "standard_deviation": 0.22, "sites": 6}, "above_valence_edge_by_site_in_hse06_ev": [2.91, 3.03, 3.29, 3.12, 2.76, 3.31], "above_valence_edge_in_r2scan_ev": {"mean": 2.3, "standard_deviation": 0.17, "sites": 6}}], "vertical_levels": [{"from_charge": "0", "to_charge": "+1", "above_valence_edge_in_hse06_ev": {"mean": 1.66, "standard_deviation": 0.21, "sites": 4}, "below_conduction_edge_in_hse06_ev": {"mean": 2.59, "standard_deviation": 0.19, "sites": 4}, "above_valence_edge_by_site_in_hse06_ev": [1.86, 1.63, null, 1.75, 1.37, null], "notes_on_hse06": ["At 2 of the 6 sites there is no value, as a carrier lay away from the defect, the orbital nearest the gap wasn't the defect's, the changed state wasn't found on it, or a calculation failed. The mean leaves such sites out."]}, {"from_charge": "0", "to_charge": "−1", "above_valence_edge_in_hse06_ev": {"mean": 3.57, "standard_deviation": 0.15, "sites": 4}, "below_conduction_edge_in_hse06_ev": {"mean": 0.68, "standard_deviation": 0.14, "sites": 4}, "above_valence_edge_by_site_in_hse06_ev": [3.58, 3.61, null, 3.72, 3.37, null], "notes_on_hse06": ["At 2 of the 6 sites there is no value, as a carrier lay away from the defect, the orbital nearest the gap wasn't the defect's, the changed state wasn't found on it, or a calculation failed. The mean leaves such sites out."]}, {"from_charge": "−1", "to_charge": "0", "above_valence_edge_in_hse06_ev": {"mean": 1.01, "standard_deviation": 0.21, "sites": 6}, "below_conduction_edge_in_hse06_ev": {"mean": 3.23, "standard_deviation": 0.21, "sites": 6}, "above_valence_edge_by_site_in_hse06_ev": [0.77, 1.09, 0.97, 1.37, 0.9, 0.98]}], "u_by_charge_in_hse06_ev": {"0": {"mean": -1.35, "standard_deviation": 0.2, "sites": 4}}, "states_in_hse06": [{"charge": "+1", "sites_where_it_is_the_lowest_of_the_charges_tried_somewhere_in_the_gap": 6, "sites_by_unpaired_electrons": {"0": 6}, "bonds_of_the_added_Sb": {"O": {"mean_number": 5.8, "mean_length_angstrom": 1.97}}, "formation_energy_in_r2scan_ev": {"mean": 3.85, "standard_deviation": 0.16, "sites": 6}}, {"charge": "0", "sites_by_where_its_carriers_lie": {"on or beside the defect": 4, "some trapped elsewhere in the film": 2}, "sites_where_it_is_the_lowest_of_the_charges_tried_somewhere_in_the_gap": 0, "sites_by_unpaired_electrons": {"1": 6}, "sites_by_element_with_most_spin": {"Sb": 4, "Ti": 2}, "the_guests_spin_and_bonds_are_of": "the 4 of these sites with no carrier elsewhere", "spin_on_the_added_Sb_where_the_state_has_unpaired_electrons": {"mean": 0.35, "standard_deviation": 0.02, "sites": 4}, "bonds_of_the_added_Sb": {"O": {"mean_number": 5.2, "mean_length_angstrom": 2.07}}, "formation_energy_in_r2scan_ev": {"mean": 6.72, "standard_deviation": 0.15, "sites": 6}}, {"charge": "−1", "sites_by_where_its_carriers_lie": {"on or beside the defect": 6}, "sites_where_it_is_the_lowest_of_the_charges_tried_somewhere_in_the_gap": 6, "sites_by_unpaired_electrons": {"0": 6}, "bonds_of_the_added_Sb": {"O": {"mean_number": 4.7, "mean_length_angstrom": 2.13}, "Ti": {"mean_number": 0.2, "mean_length_angstrom": 2.95}}, "formation_energy_in_r2scan_ev": {"mean": 8.45, "standard_deviation": 0.24, "sites": 6}}], "film": {"cells": 6, "atoms_in_a_cell": {"O": 72, "Ti": 36}, "atoms_of_all_its_cells_by_number_of_bonds_in_r2scan": {"O": {"2": 92, "3": 292, "4": 48}, "Ti": {"4": 3, "5": 57, "6": 137, "7": 19}}, "density_in_r2scan_rvv10_g_per_cm3": 3.85, "static_dielectric_constant_in_r2scan": 33.0, "electronic_dielectric_constant_in_r2scan": 5.6, "gap_in_hse06_ev": 4.24, "gap_in_r2scan_ev": 2.98, "cells_found_to_trap_one_hole_stably_with_nothing_added_in_hse06": "6 of 6", "level_of_that_hole_above_valence_edge_in_hse06_ev": {"mean": 1.12, "standard_deviation": 0.08, "sites": 6}, "cells_found_to_trap_one_electron_stably_with_nothing_added_in_hse06": "6 of 6", "level_of_that_electron_above_valence_edge_in_hse06_ev": {"mean": 3.54, "standard_deviation": 0.08, "sites": 6}}, "run_times": ["a batch of r²SCAN relaxations in our DFT code, 81 runs (108 atoms): 12 to 759 s each on 16 vCPUs (AMD EPYC, Intel Xeon).", "a batch of HSE06 relaxations in our DFT code, 41 runs (108 atoms): 38 to 574 s each on 16 vCPUs (AMD EPYC).", "a batch of HSE06 single points in our DFT code, 6 runs (108 atoms): 89 to 185 s each on 16 vCPUs (AMD EPYC)."]}